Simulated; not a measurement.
{"formula": "C11H8Fe2O7Te2", "space_group": "P-1", "property": "electric field gradients and quadrupole couplings", "method": {"name": "r²SCAN+rVV10", "program": "dft", "known_error": "In our tests on 74 crystals, 83 quadrupole couplings of various elements lay typically 10% from the measured ones, and within 25% four times in five, though small ones can be far off."}, "notes": ["The gradients are for atoms at rest. Vzz is the tensor's principal value of largest size. A coupling is the size of eQVzz/h, for the isotope's tabulated quadrupole moment Q (Stone, IAEA, INDC(NDS)-0833, 2021). A site's number counts its element's sites in the structure's order.", "Spin–orbit coupling is left out, which can move the gradients at and beside Te. In our tests it moved some heavy elements' by next to nothing, and Bi's in Bi₂Se₃ by over half.", "Our tests had no ²H. Where water or a CH₃, NH₃ or NH₄ group turns, a measured coupling is an average, and can be far smaller.", "The remaining notes are on the crystal's structure and ground state.", "In a crystal of molecules, the gap in r²SCAN+rVV10 was typically 35 to 45% narrower than by G₀W₀ in our tests."], "caution": "Some of these results are doubtful; see the notes after them.", "structure": {"cell": {"a": 7.639, "b": 8.942, "c": 12.24, "alpha": 101.6, "beta": 94.15, "gamma": 110.23}, "sites": [["Fe", "2i", 0.0188, 0.3822, 0.2164], ["Fe", "2i", 0.3503, 0.7359, 0.8336], ["H", "2i", 0.0041, 1.0061, 0.6975], ["H", "2i", 0.0163, 0.7954, 0.5303], ["H", "2i", 0.2134, 0.1695, 0.7684], ["H", "2i", 0.2365, 0.8151, 0.4825], ["H", "2i", 0.2453, 0.2365, 0.5884], ["H", "2i", 0.2347, 0.0842, 0.465], ["H", "2i", 0.4606, 0.0168, 0.3743], ["H", "2i", 0.4662, 0.8591, 0.2597], ["C", "2i", 0.0589, 0.5928, 0.2437], ["C", "2i", 0.1032, 0.3758, 0.086], ["C", "2i", 0.1547, 0.0398, 0.7251], ["C", "2i", 0.1677, 0.8309, 0.5565], ["C", "2i", 0.2077, 0.3801, 0.3056], ["C", "2i", 0.2561, 1.0045, 0.6279], ["C", "2i", 0.2893, 0.1339, 0.5555], ["C", "2i", 0.3514, 0.7422, 0.9777], ["C", "2i", 0.3976, 0.5548, 0.8121], ["C", "2i", 0.4229, 0.1283, 0.1719], ["C", "2i", 0.4737, 0.0722, 0.6537], ["O", "2i", 0.0865, 0.731, 0.2631], ["O", "2i", 0.1595, 0.3696, 0.0012], ["O", "2i", 0.2718, 0.0439, 0.1758], ["O", "2i", 0.3266, 0.3762, 0.367], ["O", "2i", 0.3513, 0.7395, 0.0712], ["O", "2i", 0.4329, 0.4382, 0.8014], ["O", "2i", 0.4908, 0.1815, 0.5784], ["Te", "2i", 0.1627, 0.9235, 0.8634], ["Te", "2i", 0.1906, 0.6347, 0.6296]], "relaxed_in": "r²SCAN+rVV10", "starting_structure": "a measured one from the Crystallography Open Database"}, "values": {"sites": {"Fe1": {"Vzz_1e21_V_per_m2": -3.45, "asymmetry": 0.62}, "Fe2": {"Vzz_1e21_V_per_m2": -4.29, "asymmetry": 0.2}, "H1": {"Vzz_1e21_V_per_m2": 2.77, "asymmetry": 0.04, "isotope": "2H", "quadrupole_coupling_size_MHz": 0.191, "highest_NQR_line_MHz": 0.145}, "H2": {"Vzz_1e21_V_per_m2": 2.78, "asymmetry": 0.03, "isotope": "2H", "quadrupole_coupling_size_MHz": 0.192, "highest_NQR_line_MHz": 0.146}, "H3": {"Vzz_1e21_V_per_m2": 2.75, "asymmetry": 0.04, "isotope": "2H", "quadrupole_coupling_size_MHz": 0.19, "highest_NQR_line_MHz": 0.144}, "H4": {"Vzz_1e21_V_per_m2": 2.7, "asymmetry": 0.05, "isotope": "2H", "quadrupole_coupling_size_MHz": 0.187, "highest_NQR_line_MHz": 0.143}, "H5": {"Vzz_1e21_V_per_m2": 2.66, "asymmetry": 0.05, "isotope": "2H", "quadrupole_coupling_size_MHz": 0.184, "highest_NQR_line_MHz": 0.14}, "H6": {"Vzz_1e21_V_per_m2": 2.65, "asymmetry": 0.06, "isotope": "2H", "quadrupole_coupling_size_MHz": 0.183, "highest_NQR_line_MHz": 0.14}, "H7": {"Vzz_1e21_V_per_m2": 2.7, "asymmetry": 0.07, "isotope": "2H", "quadrupole_coupling_size_MHz": 0.186, "highest_NQR_line_MHz": 0.143}, "H8": {"Vzz_1e21_V_per_m2": 2.69, "asymmetry": 0.05, "isotope": "2H", "quadrupole_coupling_size_MHz": 0.186, "highest_NQR_line_MHz": 0.142}, "C1": {"Vzz_1e21_V_per_m2": -6.54, "asymmetry": 0.1}, "C2": {"Vzz_1e21_V_per_m2": -6.5, "asymmetry": 0.11}, "C3": {"Vzz_1e21_V_per_m2": 2.06, "asymmetry": 0.33}, "C4": {"Vzz_1e21_V_per_m2": 2.19, "asymmetry": 0.44}, "C5": {"Vzz_1e21_V_per_m2": -6.52, "asymmetry": 0.02}, "C6": {"Vzz_1e21_V_per_m2": 0.41, "asymmetry": 0.45}, "C7": {"Vzz_1e21_V_per_m2": 3.4, "asymmetry": 0.35}, "C8": {"Vzz_1e21_V_per_m2": -6.46, "asymmetry": 0.09}, "C9": {"Vzz_1e21_V_per_m2": -6.46, "asymmetry": 0.09}, "C10": {"Vzz_1e21_V_per_m2": -6.53, "asymmetry": 0.02}, "C11": {"Vzz_1e21_V_per_m2": 3.99, "asymmetry": 0.35}, "O1": {"Vzz_1e21_V_per_m2": 0.95, "asymmetry": 0.6, "Vzz_axis": "at 86° to its shortest bond (to C)", "isotope": "17O", "quadrupole_coupling_size_MHz": 0.586, "highest_NQR_line_MHz": 0.166}, "O2": {"Vzz_1e21_V_per_m2": -0.65, "asymmetry": 0.97, "Vzz_axis": "towards a neighbouring C", "isotope": "17O", "quadrupole_coupling_size_MHz": 0.399, "highest_NQR_line_MHz": 0.106}, "O3": {"Vzz_1e21_V_per_m2": -0.88, "asymmetry": 0.18, "Vzz_axis": "towards a neighbouring C", "isotope": "17O", "quadrupole_coupling_size_MHz": 0.547, "highest_NQR_line_MHz": 0.163}, "O4": {"Vzz_1e21_V_per_m2": -0.91, "asymmetry": 0.27, "Vzz_axis": "towards a neighbouring C", "isotope": "17O", "quadrupole_coupling_size_MHz": 0.564, "highest_NQR_line_MHz": 0.167}, "O5": {"Vzz_1e21_V_per_m2": 0.98, "asymmetry": 0.27, "Vzz_axis": "at 85° to its shortest bond (to C)", "isotope": "17O", "quadrupole_coupling_size_MHz": 0.609, "highest_NQR_line_MHz": 0.18}, "O6": {"Vzz_1e21_V_per_m2": 0.87, "asymmetry": 0.5, "Vzz_axis": "at 87° to its shortest bond (to C)", "isotope": "17O", "quadrupole_coupling_size_MHz": 0.536, "highest_NQR_line_MHz": 0.154}, "O7": {"Vzz_1e21_V_per_m2": -19.4, "asymmetry": 0.68, "Vzz_axis": "at 89° to its shortest bond (to C)", "isotope": "17O", "quadrupole_coupling_size_MHz": 12.0, "highest_NQR_line_MHz": 3.35}, "Te1": {"Vzz_1e21_V_per_m2": 37.9, "asymmetry": 0.65}, "Te2": {"Vzz_1e21_V_per_m2": 37.2, "asymmetry": 0.65}}}, "ground_state": {"method": "r²SCAN+rVV10", "program": "dft", "energy_above_hull_meV_per_atom": 333, "magnetic_order": "none"}, "notes_on_the_results": {"notes": ["By Löwdin's projections, O1's p orbital along the axis of Vzz holds 1.49 electrons, and the two across it 1.54 each on average; O5's p orbital along the axis of Vzz holds 1.49 electrons, and the two across it 1.54 each on average; O7's p orbital along the axis of Vzz holds 1.89 electrons, and the two across it 1.42 each on average. These counts move charge from anions to cations, so they compare only between sites with like neighbours, and to about 0.03 electron. In our tests such counts followed large changes of a gradient, but not always those of about 10%.", "Where the asymmetry is near 1, Vzz's sign and axis say little.", "The remaining notes are on the crystal's structure and ground state.", "Its volume ends 6% smaller than in the measured structure from which it began. The calculation leaves out thermal and zero-point expansion."]}, "run_times": {"this_property": ["r²SCAN+rVV10 single point with electric field gradients (60 atoms, 60 k-points): 59 s on 16 vCPUs (Intel Xeon).", "r²SCAN+rVV10 single point (60 atoms, 60 k-points): 78 s on 16 vCPUs (Intel Xeon).", "Together these used 37 vCPU-minutes."]}}